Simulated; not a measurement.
{"property": "capture of carriers at a defect's level", "host": "monoclinic HfO₂", "formula": "HfO2", "space_group": "P2_1/c", "defect": "N on a site of O", "symbol": "N_O", "level": "(+3/+2)", "lies_on": "site 2 of O's 2 kinds (3 Hf at a mean 2.08 Å in the crystal)", "method": "Every value is calculated by DFT, and not measured, in our plane-wave PAW DFT code. Each is under its method's name: the screened hybrid HSE06; DD-r²SCAN, which is r²SCAN with a share of 1/ε∞ = 0.22 of unscreened exact exchange; the middle-range hybrid HISS; or plain r²SCAN, whose gap is too narrow. The cell has 144 sites, on r²SCAN's lattice, with one mean-value k-point and smooth cutoffs centred on 510 eV (HSE06 and HISS) and 540 eV (DD-r²SCAN and r²SCAN). Each charge's start came from a search of many sites, shapes and spins in r²SCAN and HSE06, on an earlier build. HSE06 relaxed those starts. To find two states that a downhill path joins, one charge's structure is then given the other charge and relaxed. Each method relaxed both states at those spins, and followed each along the line through the minima, with closed shells kept unpolarised. Lower electronic states were searched for at both minima's structures, and not at the other points. The points take a looser SCF tolerance than the default, which moved a test's energy by under 0.2 meV. Where the carrier leaves its orbital on the defect, the difference of the two curves is extended as a straight line. Levels have Kumagai and Oba's correction (Phys. Rev. B 89, 195205), and count from that method's own band edges. The ions beyond the cell are added, as a second vibration that a point charge displaces, to the relaxation energies, Huang–Rhys factors, light, barriers and cross-sections. Cross-sections follow Alkauskas, Yan and Van de Walle (Phys. Rev. B 90, 075202), on each method's anharmonic curves. All take HSE06's electron–phonon coupling with the bands within 26 meV of the edge, uncorrected for the cell's charge, and a point charge's Sommerfeld factor at HSE06's harmonic mean mass. That analysis is by our own code. There is no spin–orbit coupling, dispersion term, vibrational entropy or narrowing of the gap by vibrations.", "lab_check": {"result": "This kind missed most of the marks that were set before it was compared with measurements. Only its levels passed. The figures are HSE06's, mostly for Si, Ge and GaN, and no gate oxide or silicon nitride was checked.", "levels": "Passed in HSE06 and DD-r²SCAN, and missed in the other two. 55 of 57 were found, and missed by 0.13 eV on average (10% of the gap), and by up to 0.67. DD-r²SCAN's missed by 0.13, HISS's by 0.18 and r²SCAN's by 0.28. Differences within a host missed by 0.14 eV, which is 90% of their mean size, though those over 0.2 eV had the right sign in 93% of pairs. The only three in oxides (Ga₂O₃ and ZnO) were all about 0.4 eV too shallow (34 to 71% of their depth). HSE06's gaps of GaN and AlN are 8% too narrow, and the other hybrids' 5 to 16% too wide. Oxides' gaps may be further off.", "relaxation_energies": "Missed. 20 were too large by 0.17 eV on average (53% of the measured mean), as an offset and not a factor, and the other hybrids' were larger still. In GaN about 0.07 eV of that comes from how the measured ones are defined. Changes within a host were good to 28%, and those over 0.1 eV had the right sign in 96% of pairs. Ten phonon energies were 37% too low, largely as they leave out the ions beyond the cell.", "light": "Missed. All 16 energies were too low, by 0.45 eV on average (17%; DD-r²SCAN's missed by 12% and HISS's by 11%) and by up to 1.3 in ZnO, though changes over 0.2 eV within a host all had the right sign. Ten widths in GaN were within 11% on average, but their order was unreliable.", "cross_sections": "Missed badly. 30 of 44 got a value. The 16 that release under three times their relaxation energy were off by a median factor of 10, and by up to 10⁵. The other 14 were off by a median factor of about 6,000, and by up to 10¹⁰ or more, nearly all too low, as were all 7 at attractive centres.", "barriers": "Missed. The cross-sections' own had a value for only 11, which missed by 0.02 eV on average, or as much as their size. Of the 16 classical barriers on the curves, 8 were under 0.1 eV, and the rest were 0.12 to 2.3 eV. So a high barrier or a small cross-section here doesn't show that the real capture is slow."}, "known_error": "A random sample, of 69 levels of 25 defects, was repeated in HSE06 in a cell about twice as large, at one k-point. In gaps over 2 eV the levels moved by 0.3% of the gap on average, the relaxation energies by 1.5% of their mean and the barriers by 5% of theirs. In narrower gaps those were 1.3%, 7% and 27%, the last mostly in a few cases. Cross-sections typically moved under twofold, but at worst by over 10⁵ (in Ge). By the later, fuller set of those repeats, about one in nine distances between the minima, and one in seven Huang–Rhys factors, moved by 10% or more. Searching 26 crossings in all coordinates changed their barriers by about 20% of their mean, and lowered 5 by over 0.1 eV. In a small cell, VASP's HSE06 repeated 172 sums of the two relaxation energies to 0.3% of their mean in the wider gaps, and to 0.5% in the narrower. In one more it ended in another electronic state, and was 55% higher. A barrier that rests on an extended curve is rough. Searching 61 defects again, with three times the random moves, found a lower state at 7 of their 183 stable charges (4%).", "definitions": "Q is the mass-weighted distance along the straight line from the higher charge's minimum (x = 0) to the lower's (x = 1). A charge's relaxation energy is its energy at the other's structure above its own minimum. Its phonon energy is from the cell's curvature along Q about that minimum, and its Huang–Rhys factor counts the phonons in its relaxation. A barrier on the curves is the least classical energy at which the two states meet, with the carrier at its band's edge. Tunnelling or a crossing off the line can make a real activation energy far lower, and a repulsive centre's field adds to it. Marcus's is (released − λ)²/4λ, for the mean relaxation energy λ, where the two are within twofold. A capture is inverted if it releases more than the final charge's relaxation energy. Light's energies are vertical ones, between the level and that band's edge. They're given where they lie in the gap and both charges keep the carrier on the defect, and don't show that it glows. A width is at half height, for a Gaussian. It takes one vibration along the line for all those in the cell, and so is narrower than they would give wherever soft and stiff ones both take part. A cross-section is for direct capture by many phonons alone, into one final structure, and is the coefficient over √(3kT/m), with the density-of-states mass. It leaves out capture through excited or hydrogen-like states, other vibrations, Auger capture and light, so a real one can be far larger. The carrier is taken to be in its band, though many oxides trap holes by themselves. A host's atom between the sites, with an empty site beside it, has sometimes just swung aside by about 1 Å, with its bonds whole. A small v is a vacancy.", "notes_with_values_in_HSE06_unless_they_name_another_method": ["In this host HSE06 traps a hole with no defect, about 0.11 eV from its band's edge. So a defect binds one only by as much as its level is deeper than that.", "Some of these results are doubtful; see the notes after them."], "band_gap_eV": {"HSE06": 5.72, "DD-r²SCAN": 6.58, "HISS": 6.58, "r²SCAN": 4.59}, "level_above_valence_band_eV": {"HSE06": 0.46, "DD-r²SCAN": 0.68, "HISS": 0.77, "r²SCAN": -0.17}, "distance_between_the_minima_u½Å": {"HSE06": 2.93, "DD-r²SCAN": 2.93, "HISS": 3.02, "r²SCAN": 2.61}, "longest_move_of_an_atom_Å": {"HSE06": 0.24, "DD-r²SCAN": 0.24, "HISS": 0.26, "r²SCAN": 0.2}, "part_of_each_relaxation_energy_from_ions_beyond_the_cell_eV": 0.28, "states": [{"charge": 3, "net_spin_μB": 0, "structure_in_HSE06": "One N lies 0.96 Å from a 3-fold site of O, with 1 O at 1.25 Å and 2 Hf at 2.21 to 2.30 Å.", "relaxation_is_a_rough_one_from_an_extended_curve_in": "r²SCAN", "relaxation_energy_eV": {"HSE06": 1.2, "DD-r²SCAN": 1.27, "HISS": 1.45, "r²SCAN": 0.84}, "phonon_energy_meV": {"HSE06": 31, "DD-r²SCAN": 32, "HISS": 33, "r²SCAN": 29}, "Huang_Rhys_factor": {"HSE06": 33.0, "DD-r²SCAN": 34.0, "HISS": 39.0, "r²SCAN": 23.0}}, {"charge": 2, "net_spin_μB": 1, "structure_in_HSE06": "One N lies 0.89 Å from a 3-fold site of O, with 1 O at 1.38 Å and 2 Hf at 2.14 to 2.24 Å.", "relaxation_energy_eV": {"HSE06": 1.48, "DD-r²SCAN": 1.53, "HISS": 1.64, "r²SCAN": 1.17}, "phonon_energy_meV": {"HSE06": 35, "DD-r²SCAN": 35, "HISS": 36, "r²SCAN": 33}, "Huang_Rhys_factor": {"HSE06": 38.0, "DD-r²SCAN": 39.0, "HISS": 41.0, "r²SCAN": 30.0}}], "electron_capture": {"reaction": "N_O(+3) + e⁻ → N_O(+2)", "centre": "attractive", "energy_released_eV": {"HSE06": 5.26, "DD-r²SCAN": 5.9, "HISS": 5.81, "r²SCAN": 4.76}, "barrier_rests_on_an_extended_curve_in": "HSE06 and r²SCAN", "barrier_on_the_curves_eV": {"DD-r²SCAN": "over 2.5", "HISS": "over 2.5"}, "Marcus's_barrier_eV": {"HSE06": "over 2.5", "DD-r²SCAN": "over 2.5", "HISS": "over 2.5", "r²SCAN": "over 2.5"}, "emitted_light_eV": {"HSE06": 3.78, "DD-r²SCAN": 4.37, "HISS": 4.16, "r²SCAN": 3.58}, "its_width_at_0_K_eV": {"HSE06": 0.6, "DD-r²SCAN": 0.61, "HISS": 0.63, "r²SCAN": 0.56}, "doubts_on_the_cross_section": "In HSE06 the capture releases over three times its relaxation energy, where one vibration gives far too little, and other routes usually take over. An attractive centre often captures much faster through its hydrogen-like states.", "direct_multiphonon_cross_section_at_300_K_cm²": {"HSE06": "under 1e-24", "DD-r²SCAN": "under 1e-24", "HISS": "under 1e-24", "r²SCAN": "under 1e-24"}, "in_HSE06": {"coupling_eV_per_u½Å": 0.024, "coupling_taken_at": "N_O(+3)", "Sommerfeld_factor_at_300_K": 31.0}}, "hole_capture": {"reaction": "N_O(+2) + h⁺ → N_O(+3)", "centre": "repulsive", "energy_released_eV": {"HSE06": 0.46, "DD-r²SCAN": 0.68, "HISS": 0.77, "r²SCAN": -0.17}, "barrier_on_the_curves_eV": {"DD-r²SCAN": 0.08, "HISS": 0.09}, "Marcus's_barrier_eV": {"HSE06": 0.14, "DD-r²SCAN": 0.09, "HISS": 0.1, "r²SCAN": 0.34}, "absorbed_light_that_frees_the_carrier_eV": {"HSE06": 1.94, "DD-r²SCAN": 2.21, "HISS": 2.41, "r²SCAN": 1.0}, "doubts_on_the_cross_section": "A point charge overstates the repulsion of so heavy or weakly screened a carrier.", "direct_multiphonon_cross_section_at_300_K_cm²": {"HSE06": 2.2e-21, "DD-r²SCAN": 1.7e-20, "HISS": 1.2e-20, "r²SCAN": "under 1e-24"}, "its_range_among_the_hybrids_in_decades": 0.9, "in_HSE06": {"coupling_eV_per_u½Å": 0.043, "coupling_taken_at": "N_O(+3)", "Sommerfeld_factor_at_300_K": 6.9e-06, "coefficient_at_300_K_cm³_per_s": 1.4e-14, "cross_section_cm²": {"150 K": 7.2e-24, "450 K": 3.6e-20}, "its_activation_energy_near_300_K_eV": 0.2}}, "agreement_between_methods": {"the_level_lies": {"in the gap's lower half": "HSE06, DD-r²SCAN and HISS", "outside the gap": "r²SCAN"}, "the_lower_barrier_on_the_curves_is": {"the hole's": "HSE06, DD-r²SCAN, HISS and r²SCAN"}, "the_electron's_capture_is": {"inverted": "HSE06, DD-r²SCAN, HISS and r²SCAN"}, "the_hole's_capture_is": {"not inverted": "HSE06, DD-r²SCAN, HISS and r²SCAN"}, "range_of_λ_among_the_hybrids_as_percent_of_its_mean": 14}, "atoms_in_HSE06": {"orbital_that_takes_the_carrier": "By Löwdin's projections at x = 0.5 and one k-point, which can make like atoms differ, it has 56% on N1 (mostly p), 17% on O1 (mostly p), 7% on O2 (mostly p) and 5% on O4 (mostly p), and 1% on the half of the atoms that is furthest from the defect.", "bonds_and_near_distances_that_change_most_Å_from_+3_to_+2": ["Hf1–O1 2.526 → 2.282", "Hf5–O2 2.217 → 2.080", "O1–N1 1.255 → 1.378", "Hf3–O1 2.375 → 2.260", "Hf4–O1 2.348 → 2.269", "Hf1–N1 2.210 → 2.142"], "columns": "atom | place at x = 0, in Å from the defect's middle | move to x = 1, in Å | moments at x = 0 and 1, in μB | Bader charges likewise", "nearest_atoms": ["N1 | 0.00 0.00 0.00 | -0.07 0.07 -0.06 | 0.00 0.68 | -0.16 -0.52", "O1 | -0.10 -0.15 1.24 | -0.13 -0.20 0.00 | 0.00 0.13 | -0.73 -0.90", "Hf1 | -1.48 -1.62 -0.29 | 0.07 0.03 0.02 | 0.00 0.02 | 2.69 2.70", "Hf2 | 1.83 1.24 -0.63 | -0.07 0.00 0.03 | 0.00 0.02 | 2.73 2.74", "O2 | 0.42 -2.29 0.02 | 0.00 -0.19 0.03 | 0.00 0.03 | -1.30 -1.36", "O3 | 2.40 -0.28 0.74 | -0.03 -0.01 -0.01 | 0.00 0.01 | -1.38 -1.39", "O4 | 0.42 2.56 0.08 | 0.06 0.15 -0.03 | 0.00 0.03 | -1.32 -1.34", "Hf3 | 1.37 -1.87 1.96 | -0.06 0.00 -0.04 | 0.00 0.02 | 2.75 2.76", "Hf4 | -1.83 0.88 2.46 | 0.06 -0.03 -0.05 | 0.00 0.01 | 2.77 2.78", "Hf5 | 1.62 -4.00 -0.71 | -0.01 -0.01 0.01 | 0.00 0.00 | 2.79 2.78"]}, "curves_in_HSE06": {"columns": "x | Q in u½Å | the cell's energy in eV above its own minimum, of N_O(+3) | of N_O(+2). Brackets mark a point that the curve leaves out, as one charge's electrons are changing their state there or before it, and a dash one that wasn't obtained.", "points": ["-1.69 | -4.94 | 2.608 | (7.279)", "-1.23 | -3.60 | 1.394 | 5.274", "-0.38 | -1.12 | 0.139 | 2.212", "0.00 | 0.00 | 0.000 | 1.196", "0.25 | 0.73 | 0.060 | 0.684", "0.50 | 1.46 | 0.240 | 0.308", "0.75 | 2.20 | 0.531 | 0.078", "1.00 | 2.93 | 0.916 | 0.000", "1.34 | 3.91 | 1.531 | 0.143", "1.69 | 4.94 | (2.238) | 0.601", "2.05 | 6.00 | (3.028) | 1.399", "2.43 | 7.11 | – | 2.596"]}, "host_crystal": {"primitive_cell_Å": ["5.1136 0.0000 -0.0068", "0.0000 5.1816 0.0000", "-0.8647 0.0000 5.2237"], "supercell_matrix": [[-1, 2, -1], [1, 2, 1], [2, -1, -1]], "nearest_image_Å": 12.4, "means_over_directions_in_r²SCAN": {"optical_permittivity": 4.55, "static_permittivity": 17.6, "mean_longitudinal_optical_phonon_meV": 83}, "masses_of_one_band_and_valley_in_HSE06": {"electron": {"density_of_states": 1.6, "harmonic_mean": 1.3}, "hole": {"density_of_states": 3.1, "harmonic_mean": 2.7}}}, "notes_on_the_results": {"notes_with_values_in_HSE06_unless_they_name_another_method": ["This N_O(+3) lies 0.75 eV above the lowest that was found at that charge, and so is metastable. The level between the two charges' lowest states is at 1.21 eV from the valence band's edge.", "N_O(+3) is never the lowest charge (a negative U), by at least 0.06 eV: +4 and +2 are equal at 1.27 eV from the valence band's edge.", "At its own structure N_O(+3) has a lower electronic state than the one whose values are given: by 0.20 eV in HSE06 (net spin 2 μB), 0.43 eV in DD-r²SCAN (net spin 2 μB), 0.41 eV in HISS (net spin 2 μB) and 0.18 eV in r²SCAN (net spin 2 μB).", "At the other charge's structure N_O(+3) has a lower electronic state than the one whose values are given: by 0.40 eV in HSE06 (net spin 2 μB), 0.59 eV in DD-r²SCAN (net spin 2 μB) and 0.58 eV in HISS (net spin 2 μB).", "In r²SCAN the level lies outside the gap, so one of the two charges would give up its carrier to a band.", "With no defect, this host traps two holes in HSE06 as an O–O bond, and this level is little deeper than that, if at all. "]}, "run_times": ["HSE06 relaxation and search for lower electronic states in our DFT code, 4 runs (144 atoms): 29 to 58 s each on one H100.", "HSE06 in our DFT code: both charges' relaxations, the points of both curves, and the searches for lower electronic states (144 atoms): 308 s on one H100.", "HSE06 relaxation of the perfect supercell, and band edges in the primitive cell, in our DFT code (144 atoms): 19 s on one H200.", "HSE06 electron–phonon couplings with the band edges in our DFT code (144 atoms): 75 s on one H100.", "DD-r²SCAN in our DFT code: both charges' relaxations, the points of both curves, and the searches for lower electronic states (144 atoms): 391 s on one H100.", "DD-r²SCAN relaxation of the perfect supercell, and band edges in the primitive cell, in our DFT code (144 atoms): 17 s on one H200.", "HISS in our DFT code: both charges' relaxations, the points of both curves, and the searches for lower electronic states (144 atoms): 402 s on one H100.", "HISS relaxation of the perfect supercell, and band edges in the primitive cell, in our DFT code (144 atoms): 49 s on one H200.", "r²SCAN in our DFT code: both charges' relaxations, the points of both curves, and the searches for lower electronic states (144 atoms): 3,592 s on 32 vCPUs (Intel Xeon).", "r²SCAN relaxation of the perfect supercell, and band edges in the primitive cell, in our DFT code (144 atoms): 20 s on 32 vCPUs (AMD EPYC)."]}